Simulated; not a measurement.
{"series": "Knocking atoms off bare Mo(100), then modified (added S: 6 in the cell, or 7.6 per nm²), along the normal", "what_changes": "the kicked atoms", "about": "These values are gathered from the members' own records, and the series may have further members that aren't given here. A pair of members is compared in the methods that have both. The methods disagree on it if two put it in opposite orders, each by more than any stated margin, and it's otherwise too close to tell if one is within that margin. Signs are counted likewise. A percentage is null where the mean size is within the margin. Agreement between methods doesn't show that they're right.", "quantities": [{"quantity": "the least kick that takes it off, in eV", "methods_and_checks": ["Molecular dynamics in r²SCAN in VASP, on few k-points, with each threshold found to within 3%. Where surfaces are compared, each has one site, chosen for its few bonds to the host, and beside a foreign atom if any is. It needn't be the easiest site. A group's atoms all get the same velocity, and the threshold for a recoil of just one of them could be quite different. A sample was searched again in other functionals. Three thresholds in r²SCAN were checked against electron-beam damage. A threshold's largest part is the energy to free an atom, which was checked by 24 elements' cohesive energies, without zero-point or spin–orbit terms. In r²SCAN those are a mean of 0.36 eV (6%) off, and the differences between elements 0.51 eV (25%), of which 94% have the right sign. The three thresholds meet the marks that were set beforehand, but those differences miss theirs, of 20%, so a comparison between elemental solids is rough."], "members": [{"member": "Mo from atom 49, with 13 bonds to Mo and S", "note": "It probably has to squeeze past another atom.", "r²SCAN": 8.21}, {"member": "MoS from atom 49, with 16 bonds to Mo and S", "note": "It probably has to squeeze past another atom.", "r²SCAN": 9.8}, {"member": "S from atom 61, with 5 bonds to Mo", "r²SCAN": 5.71}]}, {"quantity": "the frozen removal energy, in eV", "methods_and_checks": ["In VASP, on few k-points. The energy to take the kicked atoms far away with every atom frozen, theirs and the slab's, as single points on the r²SCAN structure. The slab and the free atoms are each neutral, and each the lowest that a few starting spins led to. The other methods start from r²SCAN's electronic states, and only rVV10 has long-range dispersion. Nothing relaxes, so it's more than a desorption energy. It can't be measured."], "members": [{"member": "Mo from atom 49, with 13 bonds to Mo and S", "r²SCAN": 6.79, "r²SCAN+rVV10": 7.2, "PBEsol": 8.67, "RPBE": 6.62}, {"member": "MoS from atom 49, with 16 bonds to Mo and S", "r²SCAN": 9.18, "r²SCAN+rVV10": 9.79, "PBEsol": 11.14, "RPBE": 8.35}, {"member": "S from atom 61, with 5 bonds to Mo", "r²SCAN": 5.53, "r²SCAN+rVV10": 5.76, "PBEsol": 6.19, "RPBE": 4.97}], "agreement": {"margin": 0.1, "all methods": {"on_each_member's_sign": {"agree": 3, "disagree": 0}, "on_each_pair's_order": {"agree": 3, "disagree": 0}}, "r²SCAN+rVV10 against r²SCAN": {"on_each_member's_sign": {"agree": 3, "disagree": 0}, "on_each_pair's_order": {"agree": 3, "disagree": 0}, "mean_difference": 0.417, "mean_absolute_difference_as_percent_of_the_mean_size": 5.8, "mean_absolute_difference_in_changes_between_members_as_percent_of_their_mean_size": 10.4}, "PBEsol against r²SCAN": {"on_each_member's_sign": {"agree": 3, "disagree": 0}, "on_each_pair's_order": {"agree": 3, "disagree": 0}, "mean_difference": 1.5, "mean_absolute_difference_as_percent_of_the_mean_size": 20.9, "mean_absolute_difference_in_changes_between_members_as_percent_of_their_mean_size": 35.6}, "RPBE against r²SCAN": {"on_each_member's_sign": {"agree": 3, "disagree": 0}, "on_each_pair's_order": {"agree": 3, "disagree": 0}, "mean_difference": -0.52, "mean_absolute_difference_as_percent_of_the_mean_size": 7.3, "mean_absolute_difference_in_changes_between_members_as_percent_of_their_mean_size": 18.1}}}]}